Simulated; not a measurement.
{"formula": "MgTe", "space_group": "R3m", "property": "Seebeck coefficient against doping and temperature", "of": {"carriers": "holes"}, "method": {"name": "Boltzmann equation at a constant relaxation time, on HSE06's bands with spin–orbit coupling, as our own script fitted them to its levels and r²SCAN's", "program": "The DFT code and BoltzTraP2 26.3.1", "known_error": "In our only tests with gaps over 1 eV in r²SCAN, on three oxides and TiCoSb, whose gaps reach 2.2 eV, it fell short of all 14 measured coefficients, typically by a third. Our checks add no k-points between the lines that a note describes, so a value can occasionally be off by several times what they show, above all where many bands cross near an edge, as in a supercell."}, "notes": ["Each mass is that of one parabolic band with as many holes and the same conductivity or Seebeck coefficient.", "The values without an axis are for grains of all orientations side by side.", "While one sign of carrier conducts, the coefficient depends on how the relaxation time changes with energy, and not on its length. The second set of values has scattering in proportion to the density of states, which in doped crystals missed measurements by more, nearly always falling short, and sometimes had the wrong sign.", "The highest power factor is sought among the dopings of 10¹⁷ to 10²¹ per cm³ that give the coefficient the carriers' own sign, and leave the Fermi level within 0.5 eV of the gap.", "Doping only moves the Fermi level in the static crystal's bands, which is crude at 10²¹ per cm³. Phonon drag and polarons are left out, and whether the crystal can be so doped or so heated isn't calculated.", "The remaining notes are on the crystal's structure and ground state.", "The gap in r²SCAN+rVV10 is typically 20 to 30% too narrow, by our tests.", "With spin–orbit coupling a gap in r²SCAN+rVV10 is usually too narrow, so it needn't be nearer the real one than the gap without."], "values": {"net_doping_per_cm3": [1e+18, 1e+19, 1e+20, 1e+21], "seebeck_coefficient_microvolt_per_K": {"300 K": [546, 349, 164, 43], "600 K": [635, 437, 243, 84], "900 K": [687, 489, 293, 120]}, "seebeck_coefficient_with_scattering_by_density_of_states_microvolt_per_K": {"300 K": [500, 304, 126, 20], "600 K": [586, 388, 197, 44], "900 K": [634, 436, 241, 69]}, "seebeck_coefficient_by_axis_microvolt_per_K": {"a": {"300 K": [550, 353, 167, 46], "600 K": [639, 441, 248, 90], "900 K": [694, 495, 300, 128]}, "c": {"300 K": [540, 344, 160, 38], "600 K": [627, 429, 236, 73], "900 K": [674, 476, 280, 102]}}, "conductivity_over_relaxation_time_1e18_per_ohm_m_s": {"300 K": [0.027, 0.27, 2.7, 23], "600 K": [0.026, 0.26, 2.5, 22], "900 K": [0.024, 0.24, 2.4, 21]}, "conductivity_over_relaxation_time_by_axis_1e18_per_ohm_m_s": {"a": {"300 K": [0.025, 0.25, 2.5, 23], "600 K": [0.024, 0.24, 2.4, 22], "900 K": [0.023, 0.23, 2.3, 21]}, "c": {"300 K": [0.031, 0.31, 3.0, 24], "600 K": [0.028, 0.28, 2.8, 22], "900 K": [0.025, 0.25, 2.5, 20]}}, "fermi_level_below_the_valence_band_top_eV": {"300 K": [-0.1, -0.04, 0.04, 0.23], "600 K": [-0.25, -0.13, 0.0, 0.22], "900 K": [-0.43, -0.25, -0.06, 0.19]}, "conductivity_mass_in_electron_masses": {"300 K": [1.1, 1.1, 1.1, 1.2], "600 K": [1.1, 1.1, 1.1, 1.3], "900 K": [1.2, 1.2, 1.2, 1.3]}, "seebeck_mass_in_electron_masses": {"300 K": [1.5, 1.5, 1.5, 1.4], "600 K": [1.5, 1.5, 1.5, 1.5], "900 K": [1.5, 1.5, 1.5, 1.5]}, "highest_power_factor_over_relaxation_time_1e10_W_per_m_K2_s": {"300 K": 7.4, "600 K": 19, "900 K": 31}, "doping_at_that_power_factor_per_cm3": {"300 K": 1e+20, "600 K": 4e+20, "900 K": 6e+20}, "seebeck_coefficient_at_that_power_factor_microvolt_per_K": {"300 K": 138, "600 K": 147, "900 K": 152}, "gap_of_these_bands_eV": 3.07}, "structure": {"cell": {"a": 4.559, "c": 33.413}, "sites": [["Mg", "3a", 0, 0, 0], ["Mg", "3a", 0, 0, 0.222], ["Mg", "3a", 0, 0, 0.4444], ["Te", "3a", 0, 0, 0.0835], ["Te", "3a", 0, 0, 0.3056], ["Te", "3a", 0, 0, 0.528]], "relaxed_in": "r²SCAN+rVV10", "starting_structure": "a calculated one from the Alexandria database"}, "ground_state": {"method": "r²SCAN+rVV10", "program": "dft", "energy_above_hull_meV_per_atom": 0, "magnetic_order": "none"}, "notes_on_the_results": {"notes": ["The bands are r²SCAN's, corrected by a fit to HSE06's own levels at 48 k-points. Near the edges the fit misses a point that is left out of it by about 2 meV, on average.", "The bands have a gap of 3.07 eV, against a gap of 2.94 eV in r²SCAN with spin–orbit coupling.", "Within 0.3 eV of their top, the valence bands have maxima at Γ (one valley, shared by 2 bands), at the zone-boundary point k = (0, 0, 1.5) (one valley, 0.16 eV lower) and at a point near k = (0, 0, 0.72) (2 valleys, 0.29 eV lower). Here k is in the reciprocal axes of the conventional cell. Valleys with a barrier of under 15 meV between them count as one. Where two bands cross, the interpolation can make the crossing look like a valley.", "The sums count the calculated bands' states within 1.2 eV of the band edges, with BoltzTraP2's limit on the Fermi function's argument (fd._FD_XMAX) set to 60. For the second set, our script finds the mean squared velocity at each energy in bins of 0.005 meV, on up to eight randomly shifted k-meshes.", "BoltzTraP2 interpolated the bands from 332 k-points that symmetry leaves distinct, and misses further points near the edges by about 1 meV. The crystal's lattice planes lie up to 11.1 Å apart, so each k-point near a band edge was put on a line of 16 across the zone, at right angles to those planes. As a check, the sums were repeated with lines of half as many, and with a Fourier series that is smoother from one line to the next, each time with other random shifts. That changes the given tables of Seebeck coefficients and conductivities by 2% or less, with a coefficient's size taken as at least 86 μV/K and at most 500."]}, "run_times": {"this_property": ["r²SCAN single point, 2 runs (6 atoms): 8 s (50 k-points) and 9 s (242 k-points) on 4 vCPUs (AMD EPYC).", "r²SCAN single point with band energies, 2 runs (6 atoms, 50 k-points): 7 s (bands at 19 k-points) and 11 s (bands at 56 k-points) on 4 vCPUs (AMD EPYC).", "r²SCAN+SOC single point with band energies, 2 runs (6 atoms, 50 k-points): 10 s (bands at 32 k-points) and 15 s (bands at 73 k-points) on 16 vCPUs (Intel Xeon).", "r²SCAN+SOC single point with band energies, 2 runs (6 atoms, 50 k-points): 9 s (bands at 5 k-points) and 43 s (bands at 12 k-points) on 4 vCPUs (Intel Xeon).", "Gaussian-process model of a hybrid's correction to the bands, 3 runs: 1 s each on 4 vCPUs (AMD EPYC), summing to 3 s.", "HSE06+SOC single point with band energies, 2 runs (6 atoms, 25 k-points, light settings): 3.8 min (bands at 19 k-points) and 4.9 min (bands at 24 k-points) on 16 vCPUs (Intel Xeon).", "r²SCAN+SOC single point with band energies, 2 runs (6 atoms, 50 k-points): 57 s (bands at 138 k-points) and 60 s (bands at 137 k-points) on 16 vCPUs (Intel Xeon).", "BoltzTraP2, band interpolation and Boltzmann transport, 3 runs (6 atoms, 20 bands): from 27 s (172 irreducible k-points) to 33 s (332 irreducible k-points) on 4 vCPUs (AMD EPYC), summing to 92 s.", "BoltzTraP2, band interpolation and search for valleys (6 atoms, 20 bands, 63 irreducible k-points): 5 s on 4 vCPUs (AMD EPYC).", "Together these used 3.2 vCPU-hours."]}}